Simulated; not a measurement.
{"film": "amorphous In–Ga oxide (In:Ga = 1:5)", "defect": "one added F", "series": "Added F atoms in amorphous In–Ga oxide (In:Ga = 1:5), from site to site", "method": "Plane-wave PAW DFT in our DFT code, at the one k-point (¼, ¼, ¼) and at the film's own fixed lattice. r²SCAN found the structures, with the middle of a smooth cutoff at 330 eV in the searches and then at 540 eV. HSE06, DD-PBE0 and HISS are single points at those structures, at 510 eV. DD-PBE0 has 1/ε∞ = 0.298 of exact exchange, by the film's calculated ε∞, and HISS is a double range-separated hybrid. An even number of electrons was relaxed without spin, and then tested for a lower magnetic state in r²SCAN, but not in the hybrids. \"HSE06, relaxed\" is no single point, but has each structure converged again in HSE06. At each charge DFT relaxed starting structures about the site. Where a first round of those gave a form of the wanted sort, with an even number of electrons, a learned potential proposed more. The lowest form of that sort was taken, which needn't be the lowest in the cell. Where hops were searched, it then settled, step by step, into any lower minimum that it reaches with its charge kept, either over less than 0.2 eV or, if that minimum is no hop away, by a way no higher than its lowest hop. The film wasn't annealed about it. Only the ion F⁻ was searched, between the film's atoms or in the place of an O that it pushes out. The first starts lay within about 3.5 Å of the chosen O, and were followed wherever they relaxed to. A formation energy has the Fermi level at the same method's conduction edge, counts F from ½F₂ at rest, and has Kumagai and Oba's correction for a charge's images. The edges are from a 2×2×2 mesh through Γ. Electrons that spread over more than a quarter of the atoms are the band's, and give no value. Atoms' charges and spins, lengths and harmonic wavenumbers are r²SCAN's, the last with all but the defect's own atoms held. A free energy adds the ideal gases, those atoms' modes and an O₂'s spin states, less the chosen O's three modes for each O of the film that those atoms include or replace, and no other change in the film's vibrations or edges. To see whether the glass itself had relaxed, each of r²SCAN's forms was undone and relaxed, which can miss a gain. A form one hop away wasn't, and may include one. It's the end of a hop that was recorded, and others may end lower. In, Ga and Zn count as bonded to O, F or N within 2.65, 2.35 and 2.5 Å, and to Cl within 0.35 more. Two anions are bonded within 2.1 Å, or 2.3 with Cl. A metal's count of O leaves out an added O₂. Its bond to O is broken or made if it passes that length by 0.15 Å on both sides. Coordinates are in Å from the middle of the defect's anions, or from the O that has most of a lone hole, as are a form's distances to the chosen site and to other forms. The film's change leaves out any atom that is added or taken out, with its bonds.", "film's_making": "The film is modelled by 8 cubic, periodic and stoichiometric cells of 180 atoms, with no surface and no hydrogen of their own. A learned potential cooled each from a melt, at 10 K/ps from 1,900 to 700 K, at no pressure. r²SCAN relaxed the cells to zero pressure, though a cube keeps a shear stress of about 1 GPa, and aged them: it put a vacancy (neutral, and +2) or a proton at each O, or a hydride beside each metal atom, relaxed, undid that and relaxed again, and kept any form that was over 0.04 eV lower with no O–O or metal–metal bond. A wider search can still find lower ones. A sputtered or ALD film isn't made so, and its structure may differ.", "known_errors": "At 30 sites of ten such defects in three compositions, r²SCAN's search was repeated with up to twice the starts and other random shakes. Of their 55 forms, 51 kept their energy within 0.05 eV. The other four differed by 0.3 to 0.5 eV (20 to 35% of r²SCAN's mean gap), two each way, so a search can miss a lower form. In cells four times as large, relaxed again in r²SCAN at the lower cutoff and with no new search, 55 formation energies moved by 0.13 eV, and 39 levels by 0.12 (root mean squares; both about 9% of that gap). Those of charged added O, of two holes and of two trapped electrons moved by up to 0.5. At the same structures, 16 r²SCAN levels differed in VASP by 0.04 eV, and 47 formation energies by 0.08 (root mean squares; 3 and 6% of that gap).", "lab_check": "No energy or level of this defect in an amorphous film was compared with a measurement, so those and their trends with composition are unchecked. In crystals, the enthalpies of making ZnF₂ and GaF₃ from their metals' oxides and F₂, with O₂ given off, were compared with measured ones, at 298 K and with r²SCAN's harmonic modes. HSE06's were 2.5% off (0.05 eV for each F; a root mean square), within our bar of 0.2 eV, r²SCAN's and DD-PBE0's 3%, and HISS's 6%. HSE06's gap of amorphous InGaZnO₄ is 21% under measured ones, and DD-PBE0's and HISS's are 8 to 9% over.", "cell": {"atoms": "In12 Ga60 O108", "side_Å": 13.13, "film's_density_g/cm³": 5.5}, "site": "cell 6, site 141, an O that was chosen at random, apart from its cell's others", "cell's_gap_eV": {"r²SCAN": 1.68, "HSE06": 2.79, "DD-PBE0": 3.98, "HISS": 3.78, "HSE06, relaxed": 2.84}, "calculated_static_permittivity_in_the_correction": 11.8, "charges": [{"charge": "−1", "starting_structures": "45", "it_is": "a fluoride ion", "its_anions": [{"atom": "F", "its_metals_(and_how_many_O_each_has)": "Ga at 1.95 Å (5 O), In at 2.30 Å (5 O)", "Bader_charge_e": -0.81}], "from_the_chosen_site_Å": 5.1, "film's_change": {"furthest_move": "O by 0.35 Å"}, "atoms_within_3.5_Å_xyz": "F 0.00 0.00 0.00; Ga 0.59 1.01 -1.57; In -1.42 1.62 0.80; O -0.52 2.38 -0.92; O 1.93 -0.36 -1.78; O 0.33 1.72 2.04; O -0.89 0.18 -2.58; O -2.73 0.17 0.01; O 2.19 1.77 -0.30; O 0.65 -2.77 -0.21; Ga 1.53 -2.11 1.26; Ga -2.46 -0.47 -1.69; Ga 1.26 -2.09 -1.82; O 0.65 -1.39 2.70; O 2.88 -0.97 0.89; Ga 3.33 0.26 -0.43; Ga 0.87 0.42 3.26", "its_own_atoms'_wavenumbers_cm⁻¹": [368, 305, 228], "formation_energy_eV": {"r²SCAN": -3.42, "HSE06": -3.39, "DD-PBE0": -3.95, "HISS": -4.0, "HSE06, relaxed": -3.41}, "of_which_the_images'_correction_in_r²SCAN_eV": 0.13, "to_add_for_a_free_energy_eV": {"against": "1 bar of F₂", "100 °C": 0.33, "250 °C": 0.46}}], "note_on_the_runs": "A run of rough relaxations has up to four, with the time of all and the steps of the longest.", "run_times": ["rough r²SCAN relaxations of a search, in our DFT code, 14 runs (180 to 181 atoms): 87 to 1,235 s each on 4 vCPUs (AMD EPYC, Intel Xeon).", "relaxations with a learned potential, and not DFT (181 atoms): 8 s on one shared H100.", "r²SCAN relaxation and single point, in our DFT code, 2 runs (180 to 181 atoms): 265 to 288 s each on 8 vCPUs (AMD EPYC, Intel Xeon).", "single points in HSE06, DD-PBE0, HISS, with the search for lower states, in our DFT code, 2 runs (180 to 181 atoms): 42 to 46 s each on one H100.", "HSE06 relaxation and single point, in our DFT code, 2 runs (180 to 181 atoms): 22 to 25 s each on one H100.", "r²SCAN force constants by finite differences, in our DFT code, 2 runs (180 to 181 atoms): 408 to 498 s each on 8 vCPUs (AMD EPYC 9755, Intel Xeon).", "the molecule F₂ in each method, with its modes, in our DFT code (2 atoms): 280 s on 8 vCPUs (Intel Xeon).", "single points in r²SCAN, HSE06, DD-PBE0, HISS, with the search for lower states, in our DFT code (180 atoms): 153 s on one H100.", "single points in HSE06, with the search for lower states, in our DFT code (180 atoms): 43 s on one H100."]}